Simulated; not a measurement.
{"material": "Fe(110) on SnO₂(110) (rutile structure)", "family": "metal films on oxides and halides", "design": {"metal": "Fe(110)", "substrate": "SnO2(110)"}, "interface": "Fe(110) on SnO₂(110) (rutile structure)", "metal_structure": "bcc", "model": "A clean film on a clean face, at 0 K. It is strained to a common cell with at least six of its atoms to a layer, and never to a smaller one or a multiple of that, even where the two lattices match, so it usually meets the face at many different sites. The work of adhesion is the work to part them, or twice the metal's surface energy if that is less. The contact angle follows from it by the Young–Dupré equation.", "method": "r²SCAN+rVV10 with PAW at 450 eV, in the DFT code. The learned potential PET-MAD searched for the face's reconstruction and the film's placing, and DFT relaxed the lowest that it found, with the ceramic's lower half held and the film's outer layers rigid. There is no dipole correction. Each material's crystal and surface energy, and an insulator's band edges, were calculated once beforehand, and aren't among this design's timed runs.", "check_against_measurements": {"summary": "The work of adhesion was compared with published wetting, mostly read at second hand (Harding 1970, Ogino 1973, Li 1992, Gladkikh 2015, and others). Nearly all is of liquid drops, whose works were divided by 0.78, the median ratio of the liquids' measured tensions to the calculated surface energies. On 46 pairs, changes were 0.73 J/m² off, against 0.84 for predicting none, but changes of substrate alone were no better than predicting none, and Fe, Co and Ni on silica came out about 1 J/m² too low. So the least change is supported only for a change of metal. A single contact angle, fitted to all pairs, does better, at 0.60. Pairs that reacted in the laboratory were left out, though some are allowed here, such as Ti on MgO. The angle was not scored, and the height and the barrier are unchecked. Three pairs that were found later, on Y₂O₃ and BaTiO₃, were missed by 0.4 to 0.6 J/m², and leave those figures nearly as they are. Only 16 of the listed crystals were compared, so the rest are unchecked, as are films of Sb, Bi and compounds.", "properties": {"work of adhesion": {"bar": "missed, with an error in a change of 0.73 J/m² where at most 0.45 was allowed, and 73% of signs right where 80% were needed", "least_change_taken_as_resolved": "0.8 J/m²"}}, "failed": {"a work of adhesion's change between two substrates": "an error in a change of 0.68 J/m², against a bar of 0.45 and 0.60 for predicting no change"}}, "warnings": ["A barrier below about 1 eV may be no barrier at all, since r²SCAN's Fermi level stops near its own conduction edge, which lies up to 0.8 eV below HSE06's.", "PET-MAD has no spin and distorts iron films, so this placing is little better than random. A defect left in the film can lower the work by about 0.25 J/m².", "The pair was screened for reactions by a potential with no spin, which can miss this metal's."], "caution": "Some of these results are doubtful; see the notes after them.", "work_of_adhesion_J_per_m2": 2.4, "work_to_part_J_per_m2": 2.4, "work_to_part_before_sides_relax_J_per_m2": 3.57, "work_to_part_by_PET_MAD_J_per_m2": 1.93, "given_back_as_sides_relax_J_per_m2": {"film": 0.06, "ceramic": 1.12}, "contact_angle_degrees": 99, "metal_surface_energy_J_per_m2": 2.84, "ceramic_surface_energy_mean_of_both_faces_J_per_m2": 1.61, "first_layer_above_highest_ceramic_atom_angstrom": 1.47, "first_layer_to_nearest_ceramic_atom": {"Fe–O": {"least_angstrom": 1.89, "mean_angstrom": 2.42, "film_atoms": 15, "film_atoms_near_the_least": 8, "near_means_within_angstrom": 0.35}, "Fe–Sn": {"least_angstrom": 2.84, "mean_angstrom": 3.11, "film_atoms": 15, "film_atoms_near_the_least": 11, "near_means_within_angstrom": 0.35}}, "in_the_top_angstrom_of_a_cell_of_the_bare_face": "1 O", "area_angstrom2": 85.8, "film_principal_strains": [0.0101, -0.0168], "angle_as_laid_between_film_shortest_in_plane_bond_and_face_shortest_repeat_degrees": 46.4, "k_mesh": [4, 2, 1], "electron_barrier_with_HSE06_edges_eV": -0.35, "ceramic_HSE06_gap_on_its_mesh_eV": 2.92, "barrier_range_over_the_middle_atoms_eV": 0.96, "barrier_definition": "The bulk's HSE06 conduction edge, lined up on the electrostatic potential at the slab's middle atoms, less the slab's r²SCAN+rVV10 Fermi level. The range is the span of those atoms' line-ups. That span is between single sites of a thin, relaxed slab, and isn't the mean's error. In 173 test designs the innermost atoms alone moved the mean by at most about 0.25 eV.", "bulk_HSE06_and_r2SCAN_edges_seconds_on_16_CPUs": 33, "structure_relaxed_by_PET_MAD": {"cell_angstrom": [[-6.712, 3.197, 0.0], [-6.712, -9.592, 0.0], [0.0, 0.0, 27.496]], "elements": ["O", "O", "O", "O", "Sn", "Sn", "Sn", "Sn", "Sn", "Sn", "Sn", "Sn", "O", "O", "O", "O", "O", "O", "O", "O", "O", "O", "O", "O", "O", "O", "O", "O", "Sn", "Sn", "Sn", "Sn", "Sn", "Sn", "Sn", "Sn", "O", "O", "O", "O", "O", "O", "O", "O", "O", "O", "O", "O", "O", "O", "O", "O", "Sn", "Sn", "Sn", "Sn", "Sn", "Sn", "Sn", "Sn", "O", "O", "O", "O", "O", "O", "O", "O", "O", "O", "O", "O", "Fe", "Fe", "Fe", "Fe", "Fe", "Fe", "Fe", "Fe", "Fe", "Fe", "Fe", "Fe", "Fe", "Fe", "Fe", "Fe", "Fe", "Fe", "Fe", "Fe", "Fe", "Fe", "Fe", "Fe", "Fe", "Fe", "Fe", "Fe", "Fe", "Fe", "Fe", "Fe", "Fe", "Fe", "Fe", "Fe", "Fe", "Fe", "Fe", "Fe", "Fe", "Fe", "Fe", "Fe", "Fe", "Fe", "Fe", "Fe", "Fe", "Fe", "Fe", "Fe", "Fe", "Fe", "Fe", "Fe", "Fe", "Fe", "Fe", "Fe"], "positions_angstrom": [[-10.069, -6.395, 5.5], [-10.069, -3.197, 5.5], [-3.357, -0.0, 5.5], [-3.357, -3.197, 5.5], [-6.712, -6.395, 6.886], [-6.712, -3.198, 6.886], [-0.0, -0.0, 6.886], [-6.712, -0.0, 6.886], [-10.068, -4.796, 6.672], [-3.356, -4.796, 6.672], [-3.356, 1.599, 6.672], [-3.356, -1.599, 6.672], [-12.18, -4.796, 6.657], [-5.468, -4.796, 6.657], [-5.468, 1.598, 6.657], [-5.468, -1.599, 6.657], [-7.956, -4.796, 6.657], [-7.956, -1.599, 6.657], [-7.956, -7.994, 6.657], [-1.244, -1.599, 6.657], [-10.067, -6.395, 8.12], [-10.067, -3.198, 8.12], [-3.355, -0.0, 8.12], [-3.355, -3.198, 8.12], [-6.712, -6.395, 8.879], [-6.712, -3.197, 8.879], [-0.0, 0.0, 8.879], [-6.712, 0.0, 8.879], [-10.068, -6.395, 10.178], [-10.068, -3.197, 10.178], [-3.356, 0.0, 10.178], [-3.356, -3.197, 10.178], [-6.712, -4.796, 10.178], [-6.712, -1.599, 10.178], [-6.712, -7.994, 10.178], [-6.712, 1.599, 10.178], [-8.764, -4.796, 10.178], [-8.764, -1.599, 10.178], [-8.764, -7.994, 10.178], [-2.052, -1.599, 10.178], [-11.371, -4.796, 10.178], [-4.66, -4.796, 10.178], [-4.66, 1.599, 10.178], [-4.66, -1.599, 10.178], [-6.663, -6.409, 11.545], [-6.674, -3.203, 11.532], [0.041, 0.013, 11.568], [-6.69, 0.012, 11.534], [-10.188, -6.39, 12.221], [-10.225, -3.202, 12.206], [-3.438, 0.031, 12.204], [-3.453, -3.224, 12.2], [-6.827, -6.386, 13.63], [-6.748, -3.182, 13.65], [-0.108, -0.018, 13.712], [-6.761, 0.004, 13.641], [-10.088, -4.793, 13.423], [-3.375, -4.806, 13.439], [-3.409, 1.602, 13.461], [-3.405, -1.595, 13.378], [-12.121, -4.785, 13.915], [-5.395, -4.832, 13.718], [-5.404, 1.652, 13.676], [-5.404, -1.585, 13.5], [-8.061, -4.761, 13.309], [-8.08, -1.589, 13.391], [-8.103, -8.016, 13.385], [-1.398, -1.606, 13.386], [-9.805, -6.375, 14.834], [-9.816, -3.239, 14.791], [-3.463, -0.016, 14.856], [-3.325, -3.15, 14.821], [-16.118, -5.756, 16.496], [-13.836, -6.715, 16.482], [-18.407, -4.616, 16.541], [-18.124, -7.137, 16.274], [-15.856, -8.589, 16.308], [-20.343, -6.291, 16.308], [-20.031, -9.004, 16.331], [-17.798, -9.938, 16.391], [-15.539, -11.075, 16.451], [-22.001, -10.425, 16.299], [-19.746, -11.623, 16.266], [-17.474, -12.693, 16.415], [-23.966, -12.016, 16.409], [-21.752, -12.986, 16.157], [-19.439, -14.145, 16.119], [-16.478, -3.902, 18.022], [-14.264, -4.856, 17.883], [-12.08, -5.956, 18.014], [-17.753, -5.993, 18.184], [-15.479, -7.101, 18.138], [-13.276, -8.122, 18.162], [-19.659, -7.504, 18.122], [-17.438, -8.493, 18.113], [-15.183, -9.622, 18.165], [-21.494, -9.196, 18.151], [-19.289, -10.255, 18.149], [-17.068, -11.296, 18.172], [-23.386, -10.754, 18.177], [-21.158, -11.83, 18.07], [-18.975, -12.946, 18.11], [-16.554, -5.556, 19.978], [-14.317, -6.621, 19.978], [-18.792, -4.49, 19.978], [-18.344, -7.261, 19.978], [-16.107, -8.327, 19.978], [-20.582, -6.195, 19.978], [-20.134, -8.966, 19.978], [-17.897, -10.032, 19.978], [-15.66, -11.098, 19.978], [-21.924, -10.671, 19.978], [-19.687, -11.737, 19.978], [-17.449, -12.803, 19.978], [-23.714, -12.377, 19.978], [-21.476, -13.442, 19.978], [-19.239, -14.508, 19.978], [-16.778, -4.17, 21.996], [-14.541, -5.236, 21.996], [-12.304, -6.302, 21.996], [-18.568, -5.875, 21.996], [-16.331, -6.941, 21.996], [-14.094, -8.007, 21.996], [-20.358, -7.58, 21.996], [-18.12, -8.646, 21.996], [-15.883, -9.712, 21.996], [-22.148, -9.286, 21.996], [-19.91, -10.352, 21.996], [-17.673, -11.417, 21.996], [-23.937, -10.991, 21.996], [-21.7, -12.057, 21.996], [-19.463, -13.123, 21.996]]}, "structure_relaxed_by_DFT": {"cell_angstrom": [[-6.712, 3.197, 0.0], [-6.712, -9.592, 0.0], [0.0, 0.0, 27.496]], "elements": ["O", "O", "O", "O", "Sn", "Sn", "Sn", "Sn", "Sn", "Sn", "Sn", "Sn", "O", "O", "O", "O", "O", "O", "O", "O", "O", "O", "O", "O", "O", "O", "O", "O", "Sn", "Sn", "Sn", "Sn", "Sn", "Sn", "Sn", "Sn", "O", "O", "O", "O", "O", "O", "O", "O", "O", "O", "O", "O", "O", "O", "O", "O", "Sn", "Sn", "Sn", "Sn", "Sn", "Sn", "Sn", "Sn", "O", "O", "O", "O", "O", "O", "O", "O", "O", "O", "O", "O", "Fe", "Fe", "Fe", "Fe", "Fe", "Fe", "Fe", "Fe", "Fe", "Fe", "Fe", "Fe", "Fe", "Fe", "Fe", "Fe", "Fe", "Fe", "Fe", "Fe", "Fe", "Fe", "Fe", "Fe", "Fe", "Fe", "Fe", "Fe", "Fe", "Fe", "Fe", "Fe", "Fe", "Fe", "Fe", "Fe", "Fe", "Fe", "Fe", "Fe", "Fe", "Fe", "Fe", "Fe", "Fe", "Fe", "Fe", "Fe", "Fe", "Fe", "Fe", "Fe", "Fe", "Fe", "Fe", "Fe", "Fe", "Fe", "Fe", "Fe"], "positions_angstrom": [[-10.069, -6.395, 5.5], [-10.069, -3.197, 5.5], [-3.357, 0.0, 5.5], [-3.357, -3.197, 5.5], [-6.712, -6.395, 6.886], [-6.712, -3.198, 6.886], [-0.0, -0.0, 6.886], [-6.712, -0.0, 6.886], [-10.068, -4.796, 6.672], [-3.356, -4.796, 6.672], [-3.356, 1.599, 6.672], [-3.356, -1.599, 6.672], [-12.18, -4.796, 6.657], [-5.468, -4.796, 6.657], [-5.468, 1.598, 6.657], [-5.468, -1.599, 6.657], [-7.956, -4.796, 6.657], [-7.956, -1.599, 6.657], [-7.956, -7.994, 6.657], [-1.244, -1.599, 6.657], [-10.067, -6.395, 8.12], [-10.067, -3.198, 8.12], [-3.355, -0.0, 8.12], [-3.355, -3.198, 8.12], [-6.712, -6.395, 8.879], [-6.712, -3.197, 8.879], [-0.0, 0.0, 8.879], [-6.712, 0.0, 8.879], [-10.068, -6.395, 10.178], [-10.068, -3.197, 10.178], [-3.356, 0.0, 10.178], [-3.356, -3.197, 10.178], [-6.712, -4.796, 10.178], [-6.712, -1.599, 10.178], [-6.712, -7.994, 10.178], [-6.712, 1.599, 10.178], [-8.764, -4.796, 10.178], [-8.764, -1.599, 10.178], [-8.764, -7.994, 10.178], [-2.052, -1.599, 10.178], [-11.371, -4.796, 10.178], [-4.66, -4.796, 10.178], [-4.66, 1.599, 10.178], [-4.66, -1.599, 10.178], [-6.674, -6.401, 11.522], [-6.683, -3.194, 11.517], [0.043, -0.004, 11.531], [-6.679, 0.006, 11.532], [-10.145, -6.408, 12.194], [-10.139, -3.215, 12.192], [-3.414, -0.013, 12.201], [-3.398, -3.219, 12.196], [-6.767, -6.392, 13.648], [-6.742, -3.204, 13.644], [-0.032, 0.001, 13.668], [-6.719, -0.001, 13.676], [-10.07, -4.814, 13.423], [-3.365, -4.818, 13.414], [-3.35, 1.579, 13.423], [-3.36, -1.624, 13.406], [-12.07, -4.788, 13.708], [-5.37, -4.808, 13.604], [-5.343, 1.628, 13.678], [-5.364, -1.614, 13.581], [-8.064, -4.782, 13.358], [-8.066, -1.585, 13.451], [-8.062, -8.017, 13.363], [-1.356, -1.608, 13.452], [-9.858, -6.436, 14.802], [-9.888, -3.204, 14.819], [-3.393, -0.098, 14.885], [-3.303, -3.224, 14.886], [-16.612, -5.372, 16.482], [-14.355, -6.423, 16.412], [-18.938, -4.278, 16.273], [-18.448, -7.06, 16.266], [-16.111, -8.154, 16.392], [-20.6, -6.007, 16.451], [-20.205, -8.74, 16.378], [-18.037, -9.828, 16.377], [-15.683, -10.842, 16.318], [-21.968, -10.39, 16.284], [-19.795, -11.524, 16.299], [-17.601, -12.611, 16.447], [-23.82, -12.174, 16.485], [-21.518, -13.243, 16.286], [-19.348, -14.312, 16.247], [-16.84, -3.96, 18.418], [-14.594, -5.004, 18.381], [-12.369, -6.086, 18.382], [-18.639, -5.649, 18.372], [-16.392, -6.734, 18.411], [-14.154, -7.783, 18.412], [-20.415, -7.376, 18.415], [-18.188, -8.42, 18.379], [-15.944, -9.505, 18.398], [-22.219, -9.063, 18.375], [-19.977, -10.145, 18.383], [-17.746, -11.194, 18.414], [-24.015, -10.77, 18.43], [-21.772, -11.822, 18.353], [-19.535, -12.908, 18.365], [-16.623, -5.343, 20.414], [-14.386, -6.409, 20.414], [-18.86, -4.277, 20.414], [-18.413, -7.048, 20.414], [-16.176, -8.114, 20.414], [-20.65, -5.982, 20.414], [-20.203, -8.754, 20.414], [-17.966, -9.819, 20.414], [-15.728, -10.885, 20.414], [-21.993, -10.459, 20.414], [-19.756, -11.525, 20.414], [-17.518, -12.59, 20.414], [-23.782, -12.164, 20.414], [-21.545, -13.23, 20.414], [-19.308, -14.296, 20.414], [-16.847, -3.957, 22.433], [-14.61, -5.023, 22.433], [-12.372, -6.089, 22.433], [-18.637, -5.663, 22.433], [-16.4, -6.728, 22.433], [-14.162, -7.794, 22.433], [-20.427, -7.368, 22.433], [-18.189, -8.434, 22.433], [-15.952, -9.5, 22.433], [-22.216, -9.073, 22.433], [-19.979, -10.139, 22.433], [-17.742, -11.205, 22.433], [-24.006, -10.779, 22.433], [-21.769, -11.844, 22.433], [-19.532, -12.91, 22.433]]}, "notes_on_the_results": {"known_limit": "The size of a negative barrier is unsure. Such a value says only that this method finds no barrier, with r²SCAN+rVV10's Fermi level above even HSE06's bulk conduction edge. Electrons can then enter the ceramic and bend its bands over 1 to 3 nm, so the value depends on the depth at which it's read, which here is the middle of a thin slab. On TiO₂ and titanates, and less so on NaTaO₃ and WO₃, a negative value may come more from the line-up than from bending, as it depends on which atoms place the edge. Which atoms place the edge correctly wasn't established."}, "run_times": ["search of a film's placings with PET-MAD (132 atoms): 173 s on 16 vCPUs (AMD EPYC).", "r²SCAN+rVV10 relaxation of a slab (132 atoms): 2,197 s on 60 vCPUs (Intel Xeon).", "r²SCAN+rVV10 relaxation of a slab, 4 runs (60 to 72 atoms): 55 to 1,362 s each on 16 vCPUs (AMD EPYC, Intel Xeon).", "r²SCAN+rVV10 levels of a slab (132 atoms): 103 s on 60 vCPUs (AMD EPYC)."]}